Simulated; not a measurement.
{"formula": "In2HfF6", "space_group": "P-3m1", "property": "surface energy and band edges", "of": {"face": "(1 0 -1 3)", "termination": "In, with 2 F at 1.77 Å, In at 1.95 Å, F at 2.72 Å, Hf at 3.16 Å, F at 3.59 Å, 2 F at 3.72 Å, In at 3.90 Å and 2 F at 4.55 Å beneath it as cut"}, "method": {"name": "r²SCAN+rVV10 on a slab", "program": "dft"}, "notes": ["The cut isn't flat, but goes round some atoms.", "The cut breaks 2.2 In–F (2.29 Å) bonds per nm², for the two new faces together.", "The slab is bare and stoichiometric. A learned potential (PET-OMat) chose its cut and starting positions, from which r²SCAN+rVV10 relaxed it, with its middle held.", "The values leave out spin–orbit coupling."], "caution": "Some of these results are doubtful; see the notes after them.", "values": {"surface_energy_J_per_m2": null, "ionisation_energy_eV": null, "electron_affinity_eV": null}, "structure": {"cell": {"a": 5.722, "c": 6.369}, "sites": [["In", "2d", "1/3", "2/3", 0.4284], ["Hf", "1a", 0, 0, 0], ["F", "6i", 0.1637, 0.8363, 0.1833]], "relaxed_in": "r²SCAN+rVV10", "starting_structure": "a calculated one, made by putting other elements into a structure from the Materials Project or the Crystallography Open Database and relaxing it with the learned potential PET-OMat", "slab": {"atoms": 81, "thickness_A": 17.6, "surface_cell": {"a": 5.72, "b": 16.43, "gamma": 80.0}}}, "ground_state": {"method": "r²SCAN+rVV10", "program": "dft", "energy_above_hull_meV_per_atom": 66, "magnetic_order": "none"}, "notes_on_the_results": {"notes": ["More than 3.5 Å below the face, neighbouring atoms move 0.6 Å against each other as the slab relaxes, so it may no longer be a piece of this crystal. So its figures are unreliable, and none is given as a value.", "The remaining notes are on the crystal's structure and ground state.", "At its size, the gap in r²SCAN+rVV10 is typically 20 to 40% too narrow, by our tests, and can be under half the real one."], "on_the_method": {"known_error": "None applies, since it gives no value."}}, "run_times": {"this_property": ["The learned potential PET-OMat, first guess at the structure, which DFT may not use (9 atoms): 8 s on 4 vCPUs (AMD EPYC).", "The learned potential PET-OMat, screening and relaxations of candidate slabs, 3 runs (at most 128 atoms): from 36 s (1 face) to 8.6 min (13 faces) on 16 vCPUs (AMD EPYC), summing to 11 min.", "r²SCAN+rVV10 relaxation in a fixed cell (18 atoms, 9 k-points, cell with vacuum, 3 steps): 22 s on 4 vCPUs (Intel Xeon).", "r²SCAN+rVV10 relaxation in a fixed cell, 4 runs (cell with vacuum): from 6 s (27 atoms, 9 k-points, 2 steps) to 1.7 min (81 atoms, 3 k-points, 8 steps) on 16 vCPUs, summing to 3.8 min.", "r²SCAN+rVV10 single point, 6 runs: from 8 s (9 atoms, 4×4×4 k-mesh) to 31 s (27 atoms, 16 k-points, cell with vacuum) on 4 vCPUs (Intel Xeon), summing to 1.8 min.", "r²SCAN+rVV10 single point, 3 runs (cell with vacuum): from 7 s (27 atoms, 16 k-points) to 2.2 min (81 atoms, 8 k-points) on 16 vCPUs, summing to 2.8 min.", "r²SCAN+rVV10 single point with band energies, 2 runs (cell with vacuum): 20 s (27 atoms, 16 k-points, bands at 12 k-points) and 4.4 min (81 atoms, 8 k-points, bands at 22 k-points) on 16 vCPUs (Intel Xeon).", "r²SCAN+rVV10 single point with band energies, 2 runs (9 atoms, bands at 1 k-point): 8 s (4×4×4 k-mesh) and 11 s (5×5×5 k-mesh) on 4 vCPUs (Intel Xeon).", "HSE06 single point with band energies (9 atoms, 5×5×5 k-mesh, bands at 1 k-point): 17 s on 16 vCPUs (AMD EPYC).", "HSE06 single point (18 atoms, 9 k-points, cell with vacuum): 30 s on 16 vCPUs (Intel Xeon).", "Together these used 6.3 vCPU-hours.", "These runs were for 3 cuts of its faces together."]}}